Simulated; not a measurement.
{"formula": "GaCrIrO6", "space_group": "P4_2nm", "property": "refractive index and optical absorption", "method": {"name": "r²SCAN+U by independent particles, moved to HSE06's gap, without excitons, local fields, phonons or spin–orbit coupling", "program": "dft", "known_error": "In our test on PbTe, whose gap spin–orbit coupling nearly closes, this method falsely made it a solar cell of 28% efficiency."}, "notes": ["Spin–orbit coupling, which is left out, may change the gap and this spectrum.", "The onsets share the error of HSE06's gap. In our tests on 44 magnetic insulators of 3d metals, HSE06 missed the measured gap, mostly an edge of absorption, by 0.7 eV on average, and was usually too wide.", "The remaining notes are on the crystal's structure and ground state.", "With spin–orbit coupling a gap in r²SCAN+U is usually too narrow, so it needn't be nearer the real one than the gap without.", "The magnetic orders were compared without spin–orbit coupling, which is strong on Ir, and can change which is lowest.", "r²SCAN+U can choose the wrong magnetic order, or give one to a crystal that really has none."], "caution": "Some of these results are doubtful; see the notes after them.", "values": {"refractive_index_at_long_wavelengths": 3.91, "electronic_permittivity": 15.3, "refractive_index_at_589_nm": 1.4, "refractive_index_at_589_nm_by_polarisation": {"across c": 1.15, "along c": 1.94}, "birefringence_at_long_wavelengths": 0.014, "birefringence_at_589_nm": 0.788, "abbe_number": null, "onset_of_direct_absorption_at_1_per_μm_eV": 0.93, "onset_above_band_gap_eV": 0.1, "onset_of_direct_absorption_at_10_per_μm_eV": 1.09, "direct_absorption_at_589_nm_per_μm": 40, "efficiency_of_an_ideal_solar_cell_0.5_μm_thick_by_direct_absorption_percent": 25.6}, "structure": {"cell": {"a": 4.478, "c": 9.069}, "sites": [["Ga", "2a", 0, 0, 0], ["Cr", "2a", 0, 0, 0.3327], ["Ir", "2a", 0, 0, 0.6674], ["O", "4c", 0.1926, 0.1926, 0.4986], ["O", "4c", 0.1966, 0.1966, 0.8323], ["O", "4c", 0.199, 0.199, 0.1683]], "relaxed_in": "r²SCAN+U (U = 1 eV on Cr)", "starting_structure": "a calculated one from the Alexandria database"}, "ground_state": {"method": "r²SCAN+U", "program": "dft", "energy_above_hull_meV_per_atom": 20, "magnetic_order": "antiferromagnetic"}, "notes_on_the_results": {"notes": ["Spin–orbit coupling takes much of r²SCAN+U's gap, so this spectrum, which lacks it, may be far from the real one.", "Every transition is moved up by 0.65 eV, which makes the least direct gap 0.90 eV, as in HSE06. The band gap in HSE06 is 0.83 eV, and without phonons nothing is absorbed between the two.", "The transition across r²SCAN+U's least direct gap is weak: its Kane energy 2|p|²/m is 0.01 eV, as a mean over polarisations (0.02 across c and 0.00 along c). No transition at that point up to 3.0 eV higher has a mean Kane energy of 1 eV.", "The polarisations' onsets lie close together: their spread, from where one reaches 1 per μm to where all do, is 0.06 eV.", "Up to 8 eV, the mean ε₂, smoothed by 0.1 eV, has peaks of 28 at 1.5 eV, 6.3 at 2.7 eV, 3.6 at 4.6 eV and 6.9 at 7.4 eV.", "Light of 589 nm lies above the direct gap, so the index there is the real part of a complex one, which we haven't tested and which can change fast with the wavelength. The mean index rises by 0.6812 from 656 to 486 nm, for an Abbe number of 0.6, which doesn't count, since the crystal absorbs at or near those wavelengths.", "Sunlight (AM1.5G) offers 52.9 mA/cm² above the band gap of 0.83 eV, of which a film 500 nm thick on a mirror, with no reflection at its front, absorbs 51.1 by direct transitions. With only the radiative loss of a perfect absorber with that gap, a film's efficiency would be 25.6%. That is as uncertain as the absorption near the edge.", "The shift exceeds the gap that it corrects, so the strength of the absorption near the edge is uncertain. Where that absorption is strong, the index is uncertain too, even at long wavelengths. In a magnet one shift for all transitions is crude, and those within an ion's own shell, which colour many such crystals, are missing. If p, d or f levels of Ir form a band edge, spin–orbit coupling mixes them, which can brighten a weak or forbidden transition, though not one that parity forbids.", "HSE06 can hold up moments and open a false gap in a compound of a 4d or 5d metal that is really a metal, as many ruthenates and molybdates are.", "The remaining notes are on the crystal's structure and ground state.", "The crystal has moments on Ir, which has no U, and in our tests on such compounds so narrow a gap in r²SCAN+U was typically a seventh of HSE06's."]}, "run_times": {"this_property": ["HSE06 single point with band energies, 3 runs (36 atoms, 32 k-points, spin-polarised): from 74 s (bands at 5 k-points) to 83 s (bands at 3 k-points) on 32 vCPUs (AMD EPYC), summing to 3.9 min.", "PBEsol+U single point, 8 runs (36 atoms, 9 k-points, spin-polarised): 13 to 19 s each on 4 vCPUs (AMD EPYC), summing to 2.0 min.", "PBEsol+U search for the lowest filling of the orbitals (36 atoms, 9 k-points, spin-polarised, light settings): 42 s on 4 vCPUs (AMD EPYC).", "r²SCAN+U single point with independent-particle optics (36 atoms, 100 k-points, 50-point k-mesh for the optics, 288 bands, k·p interpolation between the k-points, spin-polarised): 1.9 min on 16 vCPUs (AMD EPYC).", "r²SCAN+U single point with independent-particle optics (36 atoms, 100 k-points, 1 k-point for the optics, 81 empty bands, spin-polarised): 49 s on 16 vCPUs (AMD EPYC).", "Together these used 3.0 vCPU-hours."]}}